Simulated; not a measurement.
{"material": "Li(110) on Si₃N₄(10−10) (β-silicon nitride structure)", "family": "metal films on ceramics with which they would react", "design": {"metal": "Li(110)", "substrate": "Si3N4(10-10)"}, "interface": "Li(110) on Si₃N₄(10−10) (β-silicon nitride structure)", "metal_structure": "bcc", "model": "A clean film on a clean face, at 0 K. It is strained to a common cell with at least six of its atoms to a layer, and never to a smaller one or a multiple of that, even where the two lattices match, so it usually meets the face at many different sites. The work of adhesion is the work to part them, or twice the metal's surface energy if that is less. The contact angle follows from it by the Young–Dupré equation.", "method": "r²SCAN+rVV10 with PAW at 450 eV, in the DFT code. The learned potential PET-MAD searched for the face's reconstruction and the film's placing, and DFT relaxed the lowest that it found, with the ceramic's lower half held and the film's outer layers rigid. There is no dipole correction. Each material's crystal and surface energy, and an insulator's band edges, were calculated once beforehand, and aren't among this design's timed runs.", "check_against_measurements": {"summary": "This method failed its check. On 45 pairs that would react, changes in the work of adhesion were 1.3 J/m² from those of liquid drops, mostly read at second hand, where 0.45 was allowed and predicting none gives 0.94. Under half of the large changes had the right sign. The drops' works were divided by 0.78, for temperature. A real drop lies on the products of its reaction, while this film lies on the unreacted crystal. The angle was not scored, and the height and any barrier are unchecked.", "properties": {}}, "caution": "Some of these results are doubtful; see the notes after them.", "work_of_adhesion_J_per_m2": 1.1, "work_to_part_J_per_m2": 2.85, "work_to_part_before_sides_relax_J_per_m2": 4.33, "work_to_part_by_PET_MAD_J_per_m2": 1.99, "given_back_as_sides_relax_J_per_m2": {"film": 0.42, "ceramic": 1.06}, "contact_angle_degrees": 0, "metal_surface_energy_J_per_m2": 0.55, "ceramic_surface_energy_mean_of_both_faces_J_per_m2": 2.86, "first_layer_above_highest_ceramic_atom_angstrom": 1.24, "first_layer_to_nearest_ceramic_atom": {"Li–Si": {"least_angstrom": 2.52, "mean_angstrom": 2.58, "film_atoms": 8, "film_atoms_near_the_least": 8, "near_means_within_angstrom": 0.35}, "Li–N": {"least_angstrom": 1.92, "mean_angstrom": 2.29, "film_atoms": 8, "film_atoms_near_the_least": 6, "near_means_within_angstrom": 0.35}}, "in_the_top_angstrom_of_a_cell_of_the_bare_face": "3 N and 3 Si", "area_angstrom2": 66.2, "film_principal_strains": [0.0138, -0.0439], "angle_as_laid_between_film_shortest_in_plane_bond_and_face_shortest_repeat_degrees": 41.1, "k_mesh": [4, 3, 1], "electron_barrier_with_HSE06_edges_eV": 3.43, "ceramic_HSE06_gap_on_its_mesh_eV": 5.77, "barrier_range_over_the_middle_atoms_eV": 0.85, "barrier_definition": "The bulk's HSE06 conduction edge, lined up on the electrostatic potential at the slab's middle atoms, less the slab's r²SCAN+rVV10 Fermi level. The range is the span of those atoms' line-ups. That span is between single sites of a thin, relaxed slab, and isn't the mean's error. In 173 test designs the innermost atoms alone moved the mean by at most about 0.25 eV.", "bulk_HSE06_and_r2SCAN_edges_seconds_on_16_CPUs": 40, "structure_relaxed_by_PET_MAD": {"cell_angstrom": [[-7.595, 0.0, 0.0], [0.0, -8.712, 0.0], [0.0, 0.0, 31.85]], "elements": ["Si", "Si", "Si", "N", "N", "N", "N", "N", "N", "N", "N", "N", "Si", "Si", "Si", "Si", "Si", "Si", "N", "N", "N", "N", "N", "N", "Si", "Si", "Si", "Si", "Si", "Si", "N", "N", "N", "N", "N", "N", "N", "N", "N", "Si", "Si", "Si", "Si", "Si", "Si", "N", "N", "N", "N", "N", "N", "N", "N", "N", "Si", "Si", "Si", "Si", "Si", "Si", "N", "N", "N", "N", "N", "N", "Si", "Si", "Si", "Si", "Si", "Si", "N", "N", "N", "N", "N", "N", "N", "N", "N", "Si", "Si", "Si", "Li", "Li", "Li", "Li", "Li", "Li", "Li", "Li", "Li", "Li", "Li", "Li", "Li", "Li", "Li", "Li", "Li", "Li", "Li", "Li", "Li", "Li", "Li", "Li", "Li", "Li", "Li", "Li", "Li", "Li", "Li", "Li"], "positions_angstrom": [[-6.897, -5.082, 6.013], [-6.897, -2.178, 6.013], [-6.897, -7.986, 6.013], [-3.353, -3.631, 5.623], [-3.353, -0.727, 5.623], [-3.353, -6.535, 5.623], [-6.223, -3.63, 5.5], [-6.223, -0.726, 5.5], [-6.223, -6.534, 5.5], [-0.947, -5.082, 6.26], [-0.947, -2.178, 6.26], [-0.947, -7.986, 6.26], [-1.952, -3.63, 6.452], [-1.952, -0.726, 6.452], [-1.952, -6.534, 6.452], [-4.714, -3.63, 6.474], [-4.714, -0.726, 6.474], [-4.714, -6.534, 6.474], [-5.263, -5.082, 7.446], [-5.263, -2.178, 7.446], [-5.263, -7.986, 7.446], [-2.349, -3.63, 8.165], [-2.349, -0.726, 8.165], [-2.349, -6.534, 8.165], [-2.426, -5.082, 9.063], [-2.426, -2.178, 9.063], [-2.426, -7.986, 9.063], [-5.419, -5.082, 9.233], [-5.419, -2.178, 9.233], [-5.419, -7.986, 9.233], [-6.279, -3.63, 9.655], [-6.279, -0.726, 9.655], [-6.279, -6.534, 9.655], [-1.037, -5.082, 10.09], [-1.037, -2.178, 10.09], [-1.037, -7.986, 10.09], [-3.875, -5.082, 10.01], [-3.875, -2.178, 10.01], [-3.875, -7.986, 10.01], [-0.212, -3.63, 10.495], [-0.212, -0.726, 10.495], [-0.212, -6.534, 10.495], [-3.658, -5.09, 11.716], [-3.65, -2.18, 11.709], [-3.657, -7.982, 11.715], [-7.563, -3.63, 12.242], [-7.561, -0.723, 12.244], [-7.584, -6.533, 12.206], [-2.837, -3.632, 12.183], [-2.836, -0.728, 12.18], [-2.832, -6.535, 12.176], [-5.176, -5.094, 12.586], [-5.166, -2.181, 12.585], [-5.175, -7.982, 12.586], [-6.012, -3.639, 12.974], [-6.011, -0.724, 12.979], [-6.064, -6.539, 12.986], [-1.425, -3.64, 13.158], [-1.425, -0.72, 13.156], [-1.42, -6.537, 13.16], [-1.477, -5.084, 14.099], [-1.441, -2.179, 14.092], [-1.485, -7.99, 14.095], [-6.106, -3.644, 14.843], [-6.103, -0.722, 14.854], [-6.439, -6.541, 14.702], [-6.647, -5.172, 15.729], [-6.693, -2.189, 15.77], [-6.645, -7.905, 15.74], [-1.895, -5.104, 15.765], [-1.935, -2.175, 15.734], [-1.901, -7.975, 15.762], [-2.883, -3.638, 16.014], [-2.894, -0.722, 16.008], [-2.817, -6.537, 16.122], [-5.209, -5.114, 16.78], [-5.186, -2.19, 16.782], [-5.212, -7.961, 16.802], [-0.444, -5.05, 16.658], [-0.508, -2.184, 16.637], [-0.452, -8.027, 16.645], [-4.573, -3.674, 16.12], [-4.581, -0.693, 16.137], [-4.183, -6.539, 17.234], [-15.66, -9.491, 17.999], [-12.335, -10.923, 18.863], [-8.415, -12.31, 17.999], [-13.568, -13.636, 18.739], [-10.903, -14.182, 19.576], [-8.344, -15.264, 17.957], [-13.232, -16.684, 18.931], [-10.451, -8.269, 19.381], [-7.878, -8.337, 21.152], [-12.415, -9.312, 21.51], [-9.769, -10.73, 20.969], [-14.4, -11.368, 21.046], [-11.832, -12.602, 21.593], [-8.495, -13.773, 21.181], [-13.424, -14.99, 21.441], [-10.498, -15.821, 21.807], [-14.947, -9.948, 23.893], [-12.099, -11.038, 23.893], [-9.251, -12.126, 23.893], [-13.998, -13.216, 23.893], [-11.15, -14.304, 23.893], [-8.301, -15.394, 23.893], [-13.048, -16.482, 23.893], [-10.2, -8.859, 23.893], [-7.827, -8.315, 26.35], [-12.574, -9.404, 26.35], [-9.726, -10.493, 26.35], [-14.472, -11.582, 26.35], [-11.624, -12.671, 26.35], [-8.776, -13.76, 26.35], [-13.523, -14.849, 26.35], [-10.675, -15.938, 26.35]]}, "structure_relaxed_by_DFT": {"cell_angstrom": [[-7.595, 0.0, 0.0], [0.0, -8.712, 0.0], [0.0, 0.0, 31.85]], "elements": ["Si", "Si", "Si", "N", "N", "N", "N", "N", "N", "N", "N", "N", "Si", "Si", "Si", "Si", "Si", "Si", "N", "N", "N", "N", "N", "N", "Si", "Si", "Si", "Si", "Si", "Si", "N", "N", "N", "N", "N", "N", "N", "N", "N", "Si", "Si", "Si", "Si", "Si", "Si", "N", "N", "N", "N", "N", "N", "N", "N", "N", "Si", "Si", "Si", "Si", "Si", "Si", "N", "N", "N", "N", "N", "N", "Si", "Si", "Si", "Si", "Si", "Si", "N", "N", "N", "N", "N", "N", "N", "N", "N", "Si", "Si", "Si", "Li", "Li", "Li", "Li", "Li", "Li", "Li", "Li", "Li", "Li", "Li", "Li", "Li", "Li", "Li", "Li", "Li", "Li", "Li", "Li", "Li", "Li", "Li", "Li", "Li", "Li", "Li", "Li", "Li", "Li", "Li", "Li"], "positions_angstrom": [[-6.897, -5.082, 6.013], [-6.897, -2.178, 6.013], [-6.897, -7.986, 6.013], [-3.353, -3.631, 5.623], [-3.353, -0.727, 5.623], [-3.353, -6.535, 5.623], [-6.223, -3.63, 5.5], [-6.223, -0.726, 5.5], [-6.223, -6.534, 5.5], [-0.947, -5.082, 6.26], [-0.947, -2.178, 6.26], [-0.947, -7.986, 6.26], [-1.952, -3.63, 6.452], [-1.952, -0.726, 6.452], [-1.952, -6.534, 6.452], [-4.714, -3.63, 6.474], [-4.714, -0.726, 6.474], [-4.714, -6.534, 6.474], [-5.263, -5.082, 7.446], [-5.263, -2.178, 7.446], [-5.263, -7.986, 7.446], [-2.349, -3.63, 8.165], [-2.349, -0.726, 8.165], [-2.349, -6.534, 8.165], [-2.426, -5.082, 9.063], [-2.426, -2.178, 9.063], [-2.426, -7.986, 9.063], [-5.419, -5.082, 9.233], [-5.419, -2.178, 9.233], [-5.419, -7.986, 9.233], [-6.279, -3.63, 9.655], [-6.279, -0.726, 9.655], [-6.279, -6.534, 9.655], [-1.037, -5.082, 10.09], [-1.037, -2.178, 10.09], [-1.037, -7.986, 10.09], [-3.875, -5.082, 10.01], [-3.875, -2.178, 10.01], [-3.875, -7.986, 10.01], [-0.212, -3.63, 10.495], [-0.212, -0.726, 10.495], [-0.212, -6.534, 10.495], [-3.642, -5.088, 11.728], [-3.639, -2.182, 11.728], [-3.642, -7.989, 11.728], [-7.586, -3.633, 12.213], [-7.586, -0.729, 12.214], [-7.592, -6.537, 12.209], [-2.811, -3.638, 12.187], [-2.811, -0.726, 12.187], [-2.812, -6.538, 12.2], [-5.201, -5.087, 12.458], [-5.196, -2.183, 12.457], [-5.201, -7.992, 12.458], [-6.02, -3.631, 12.94], [-6.02, -0.736, 12.941], [-6.026, -6.54, 12.925], [-1.406, -3.636, 13.206], [-1.406, -0.73, 13.206], [-1.402, -6.539, 13.217], [-1.439, -5.084, 14.166], [-1.479, -2.184, 14.139], [-1.439, -7.994, 14.166], [-6.18, -3.627, 14.658], [-6.178, -0.743, 14.66], [-6.218, -6.543, 14.638], [-6.26, -5.09, 15.597], [-6.257, -2.186, 15.66], [-6.258, -7.994, 15.602], [-1.531, -5.084, 15.892], [-1.563, -2.185, 15.858], [-1.531, -7.997, 15.892], [-2.379, -3.64, 16.399], [-2.379, -0.73, 16.393], [-2.358, -6.541, 16.4], [-4.831, -5.102, 16.615], [-4.822, -2.188, 16.714], [-4.828, -7.982, 16.624], [0.002, -5.084, 16.678], [-0.051, -2.186, 16.61], [0.003, -7.997, 16.68], [-3.955, -3.669, 17.193], [-3.953, -0.71, 17.193], [-3.953, -6.539, 17.201], [-15.84, -9.509, 17.785], [-12.566, -10.906, 18.968], [-8.257, -12.282, 17.795], [-13.769, -13.712, 18.187], [-11.125, -13.82, 19.403], [-8.336, -15.254, 17.824], [-13.753, -16.771, 18.207], [-11.148, -8.025, 19.398], [-8.075, -8.156, 21.128], [-12.782, -9.142, 21.52], [-10.016, -10.433, 20.935], [-14.667, -11.314, 21.236], [-11.957, -12.458, 21.62], [-8.757, -13.596, 21.275], [-13.605, -14.8, 21.202], [-10.709, -15.604, 21.776], [-14.902, -9.661, 23.846], [-12.054, -10.75, 23.846], [-9.205, -11.839, 23.846], [-13.952, -12.928, 23.846], [-11.104, -14.017, 23.846], [-8.256, -15.106, 23.846], [-13.003, -16.195, 23.846], [-10.155, -8.572, 23.846], [-7.781, -8.027, 26.302], [-12.528, -9.116, 26.302], [-9.68, -10.205, 26.302], [-14.427, -11.294, 26.302], [-11.579, -12.383, 26.302], [-8.731, -13.472, 26.302], [-13.478, -14.561, 26.302], [-10.629, -15.65, 26.302]]}, "work_of_adhesion_is_capped": "The calculated work to part is larger than the metal's own work of cohesion, so the work of adhesion is the latter. The work to part is the interface's, and a margin of under about 0.1 J/m² doesn't settle which would break first.", "notes_on_the_results": {"warnings": ["The first layer's atoms have moved sideways against one another by 0.7 Å in rms, so that layer has turned or rearranged under the rest of the film, and the results are for that structure. In PET-MAD this placing takes 1.99 J/m² to part, against a median of 1.33 for all 16.", "The ceramic's top, from which the height is taken, is at its highest Si, and 0.49 Å above the bare face's. Of the atoms in its outer 1 Å, 3 of 8 Si have risen by 0.67 to 1.09 Å, 3 of 9 N have risen by 0.25 to 0.39 Å and 1 of 8 Si has sunk by 0.14 Å. The rest have kept their heights within 0.1 Å.", "By PET-MAD's energies of known phases, these two would react, by 0.23 eV an atom. This is their contact before any new phase has grown."]}, "run_times": ["search of a film's placings with PET-MAD (116 atoms): 131 s on 16 vCPUs (AMD EPYC).", "r²SCAN+rVV10 relaxation of a slab, 6 runs (32 to 116 atoms): 21 to 1,425 s each on 16 vCPUs (AMD EPYC, Intel Xeon).", "r²SCAN+rVV10 levels of a slab (116 atoms): 50 s on 16 vCPUs (AMD EPYC)."]}